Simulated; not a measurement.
{"formula": "PbVO3Cl", "space_group": "Pnma", "property": "a calculation that gave no result", "of": "the paramagnet's gap, local moments and mass enhancement, from its d electrons' repulsion", "method": {"name": "DFT+DMFT, starting from the crystal as relaxed in r²SCAN+rVV10", "program": "Quantum ESPRESSO 7.5", "settings": {"double_counting": "following", "bands": "pbesol", "kelvin": 600, "anion_u": true}, "in_general": "Dynamical mean-field theory solves open d shells' density–density repulsion by quantum Monte Carlo, without magnetic order, spin–orbit coupling or correlations between atoms. It starts from DFT, with a fixed U lowering anions' p levels. U is from linear response (±0.5 eV), and J 70% of the atom's. Gaps are mostly within 1 eV of measurement (Fe₂O₃'s is nearly doubled), γ within about threefold. Some Mott insulators stay metallic. This calculation starts from PBEsol's bands. In our tests its gaps on r²SCAN's and PBEsol's bands differed by up to about 0.8 eV, either way. On r²SCAN's its γ was lower in 9 of 10 metals, typically by 15%, and so further below measurement in 8. On r²SCAN's bands over a third of the high-spin oxides of Mn, Fe and Co didn't settle, and so got no values. On PBEsol's, the fluoride MnF₂'s gap is 2 to 4 eV too narrow. Quantum ESPRESSO gives the bands and U. TRIQS gives the orbitals and lattice sums, and w2dynamics the Monte Carlo, which TRIQS repeats. Our own scripts run the loop, fit the self-energy, and derive gaps, masses and γ."}, "notes": ["Its times may leave out other runs that it had begun."], "structure": {"cell": {"a": 10.026, "b": 5.247, "c": 7.093}, "sites": [["Pb", "4c", 0.1743, 0.25, 0.1051], ["V", "4c", 0.0287, 0.25, 0.5684], ["O", "4c", 0.1404, 0.25, 0.7313], ["O", "8d", 0.0894, 0.0061, 0.3875], ["Cl", "4c", 0.3951, 0.25, 0.4461]], "relaxed_in": "r²SCAN+rVV10", "starting_structure": "a measured one from the Crystallography Open Database"}, "notes_on_the_results": {"notes": ["In PBEsol without spin, the d shell of V has under 0.25 states in the nearest 1.5 eV of the filled bands or of the empty ones. That is this method's cut-off, so it finds no open shell to correlate."]}, "run_times": {"this_calculation": ["Quantum ESPRESSO, PBEsol ground state with its orbital projections (24 atoms): 2.2 min on 16 vCPUs (AMD EPYC)."]}}